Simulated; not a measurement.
{"formula": "RuSe2", "space_group": "Pa-3", "property": "point defect", "of": {"defect": "Sb on Se's site"}, "method": {"name": "HSE06 supercell at one k-point, with the atoms held where r²SCAN left them after a search in PBEsol, and corrected for its size", "program": "VASP 6.6.1, with our DFT code for the band gap and the permittivities, and pydefect 0.10.1 for the correction"}, "notes": ["Charges from +1 to −1 were calculated, in a supercell of 48 atoms whose images lie 10.3 Å apart. There, at one mean-value k-point, away from Γ, VASP relaxed eight defect structures with PBEsol, and then, with r²SCAN, the best at each charge that the defect held. A relaxation stops, often at its first step in the second functional, once it is predicted to gain under 4 meV more in the first or 8 meV in the second, and that gain is counted. One that runs out of steps may have up to 50 meV left. The size correction (after Kumagai and Oba) uses a static permittivity of 21.", "Only the nearest neighbours are listed, so longer bonds may be left out."], "caution": "Some of these results are doubtful; see the notes after them.", "values": {"host_band_gap_eV": 1.26, "stable_charges": [0, -1], "transition_levels": [{"charges": "0/-1", "above_valence_band_eV": null, "below_conduction_band_eV": null}]}, "structure": {"cell": {"a": 5.971}, "sites": [["Ru", "4a", 0, 0, 0], ["Se", "8c", 0.3803, 0.3803, 0.3803]], "relaxed_in": "r²SCAN", "starting_structure": "a measured one from the Crystallography Open Database"}, "ground_state": {"method": "r²SCAN", "program": "our DFT code", "energy_above_hull_meV_per_atom": 0, "magnetic_order": "none"}, "notes_on_the_results": {"notes": ["VASP then ran HSE06 on two of the defect's structures and on the perfect cell, with the atoms held. Those are the states that were stable in r²SCAN or might become so, and the hybrid hasn't tested any other charge. The valence-band top is the perfect cell's highest level, moved by r²SCAN's step from its k-point to the true top, and the gap of 1.3 eV is HSE06's by our DFT code.", "A carrier is widely spread in the hybrid. In so small a cell its exchange with itself and the size correction then make its level too deep, so that isn't settled. In our tests such acceptors came out 0.15 to 0.35 eV deeper than measured.", "As the Fermi level rises through the gap, the defect's charge goes from 0 to −1. (0/−1) isn't settled, and came out 0.50 eV above the valence-band top and 0.76 eV below the conduction-band bottom. No positive state was found to be stable in the gap.", "Counting from the valence-band top, the study from r²SCAN's energies, in the same gap, has (0/−1) shallow, about 0.036 eV from the valence-band top by a hydrogen-like model.", "At a charge of −1, it has 1 Se at 2.55 Å and 3 Ru at 2.57 Å, where Se had 1 Se at 2.48 Å and 3 Ru at 2.49 Å. At a charge of 0, with one unpaired electron and 66% of the atoms' spin on four Ru, one Sb and one Se, it has 3 Ru at 2.55 to 2.59 Å and 1 Se at 2.56 Å, where Se had 1 Se at 2.48 Å and 3 Ru at 2.49 Å.", "At a charge of 0 a carrier has a wide orbital, which in so small a cell gains up to 0.15 eV too much by exchange with itself, so it may be bound that much less.", "The remaining notes are on the crystal's structure and ground state.", "At its size, the gap in r²SCAN is typically 20 to 40% too narrow, by our tests, and can be under half the real one."], "on_the_method": {"known_error": "Only two deep acceptors' levels were checked, which were 0.06 and 0.13 eV deeper than measured."}}, "run_times": {"this_property": ["Our DFT code, r²SCAN single point (12 atoms, 54 k-points): 4 s on 4 vCPUs (AMD EPYC).", "Our DFT code, HSE06 single point (12 atoms, 5×5×5 k-mesh): 40 s on 16 vCPUs (Intel Xeon).", "Our DFT code, r²SCAN single point with band energies (12 atoms, 5×5×5 k-mesh, bands at 4 k-points): 4 s on 4 vCPUs (AMD EPYC).", "Our DFT code, r²SCAN DFPT Γ-point phonons, permittivity and Born charges with their ground state (12 atoms, 108 k-points, further k-points of its own for the field's response): 57 s on 16 vCPUs (AMD EPYC).", "pydefect, finite-size charge corrections, 8 runs: 1 s each on 4 vCPUs (AMD EPYC), summing to 8 s.", "Its runs, timed or not, include those on the perfect crystal, and the semilocal search for the defect's structures."]}}